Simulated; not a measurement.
{"formula": "Ru2HfIn", "space_group": "P4/mmm", "property": "Mössbauer parameters", "of": {"nucleus": "99Ru"}, "method": {"name": "r²SCAN", "program": "dft", "known_error": "In our tests its isomer shifts missed 11 measured ones by 0.06 mm/s on average, of a range of 1.9."}, "notes": ["The parameters are for atoms at rest. Velocities are for the γ ray of 89.4 keV. The coupling is eQVzz, for the excited level's tabulated quadrupole moment Q of +231 mb (Stone, IAEA, INDC(NDS)-0833, 2021).", "The isomer shift is against Ru metal, from the density at the nucleus by a straight line that is fitted to the measured shifts of 11 sites. Four of those are complex ions, which we calculated in salts of our own choice. We haven't compared this nucleus's calculated couplings with measured ones.", "Spin–orbit coupling is left out, which can move the gradients at and beside Hf and In. In our tests it moved some heavy elements' by next to nothing, and Bi's in Bi₂Se₃ by over half."], "structure": {"cell": {"a": 4.489, "c": 3.271}, "sites": [["Ru", "2e", 0, 0.5, 0.5], ["Hf", "1a", 0, 0, 0], ["In", "1c", 0.5, 0.5, 0]], "relaxed_in": "r²SCAN", "starting_structure": "a calculated one from the Alexandria database"}, "values": {"sites": {"Ru": {"isomer_shift_mm_per_s": -0.46, "quadrupole_coupling_mm_per_s": -0.38, "Vzz_1e21_V_per_m2": -4.91, "asymmetry": 0.23, "Vzz_axis": "at right angles to c"}}}, "ground_state": {"method": "r²SCAN", "program": "dft", "energy_above_hull_meV_per_atom": 32, "magnetic_order": "none"}, "notes_on_the_results": {"notes": ["By Löwdin's projections, Ru's d orbitals hold 7.54 electrons, and dxy + dx²−y² − (dxz + dyz)/2 − dz² is −0.06, with z along the axis of Vzz. These counts move charge from anions to cations, so they compare only between sites with like neighbours, and to about 0.03 electron. A positive imbalance makes Vzz more positive, but uneven p orbitals, which aren't counted, often outweigh it."]}, "run_times": {"this_property": ["r²SCAN single point with electric field gradients (4 atoms, 14,904 k-points): 23 s on 16 vCPUs (Intel Xeon).", "r²SCAN single point with electric field gradients (4 atoms, 5,746 k-points): 42 s on 4 vCPUs (Intel Xeon).", "r²SCAN single point (4 atoms, 3,146 k-points): 37 s on 4 vCPUs (Intel Xeon).", "Together these used 11 vCPU-minutes."]}}